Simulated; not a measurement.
{"formula": "Cs2PaBr6", "space_group": "Fm-3m", "property": "magnetic ordering temperature, exchange couplings and magnons", "method": {"name": "r²SCAN+rVV10 fit to collinear orders' energies, with a classical Monte Carlo", "program": "The DFT code and UppASD 6.0.2", "known_error": "Our tests had too few crystals with such spins to give its error."}, "notes": ["These values belong to the calculated collinear order, which may well not be the real one, and another order would have others.", "The couplings are from the energies of collinear orders, with the relaxed crystal held. 8 runs were made, in cells of up to 36 atoms. The k-meshes have 9 to 16 points.", "The Curie–Weiss temperature is much rougher than an ordering temperature, and can have the wrong sign where couplings compete.", "With the same couplings, quantum spins S would have mean-field and Curie–Weiss temperatures (S + 1)/S times as large as these classical ones.", "The remaining notes are on the crystal's structure and ground state.", "Few compounds of Pa have been made, so a missing competing phase is likelier than usual.", "A partly filled 5f shell has several states in r²SCAN, and a calculation can end in one that is up to 0.1 eV per atom above the lowest, with another gap and another ranking of the magnetic orders.", "r²SCAN puts the filled 5f levels of protactinium too high and the empty ones too low, so the real gap may be much wider than r²SCAN's, as it was by 1.5 to 2 eV in our tests of three dioxides.", "With spin–orbit coupling a gap in r²SCAN+rVV10 is usually too narrow, so it needn't be nearer the real one than the gap without.", "r²SCAN+rVV10 can choose the wrong magnetic order, or give one to a crystal that really has none."], "caution": "Some of these results are doubtful; see the notes after them.", "structure": {"cell": {"a": 11.042}, "sites": [["Cs", "8c", 0.25, 0.25, 0.25], ["Pa", "4a", 0, 0, 0], ["Br", "24e", 0.253, 0, 0]], "relaxed_in": "r²SCAN+rVV10", "starting_structure": "a calculated one from the Open Quantum Materials Database"}, "values": {"curie_temperature_K": null}, "ground_state": {"method": "r²SCAN+rVV10", "program": "dft", "energy_above_hull_meV_per_atom": 0, "magnetic_order": "ferromagnetic", "kind_of_order_is_decided_in_this_method": false}, "notes_on_the_results": {"notes": ["Because of the f moments of Pa, none of the figures below is given as a value.", "They are fitted to E = −Σ J e·e over pairs of unit vectors, so a positive J favours parallel spins. There is 1 coupling, out to 7.8 Å, which takes in those of longer bonds. The fit misses the energies by 0.00 meV per spin, where those energies span 0.23 meV per spin. The spins are Pa 1.0 μB, by the orders' net moments. Spin–orbit coupling is left out, and the functional describes the f moments of Pa badly, so what follows may be far from the truth. One of the orders lies 0.23 meV per spin below the calculated order.", "The chief couplings in meV, each with the first atom's number of such neighbours: Pa–Pa −0.03 (12 at 7.81 Å).", "All of one atom's couplings add up to: Pa −0.35 meV.", "Cooled in UppASD, the model ends in another collinear order, 0.23 meV per spin below this order. In that state the Pa–Pa pairs at 7.81 Å that are parallel in this order have a mean cosine of −0.33.", "In a classical Monte Carlo (UppASD) the cooled state orders at 0.15 K, against 0.45 K in mean field. That state isn't the collinear order that was calculated. In one direction its order has next to no stiffness, since its layers or chains are hardly coupled or since couplings cancel, and a lone layer or chain of such spins never quite orders. So the Monte Carlo's figure is only an estimate: the temperature at which the order spreads across the finite sample that was simulated, or across one of its layers. Whether and where the real crystal orders would depend on its anisotropy and on quantum fluctuations, which are left out. The Curie–Weiss temperature is −1.4 K for these classical spins.", "The remaining notes are on the crystal's structure and ground state.", "The crystal's relaxation began in space group I4/mmm with 9 atoms in the primitive cell, and ended within 0.03 Å of the higher symmetry of space group Fm-3m.", "The ground state's moments on protactinium are the spins alone, without the orbital moments that spin–orbit coupling brings. The real moments on protactinium, and their order, may be quite different, or they may vanish.", "The magnetic order is undecided, since the lowest states are too close to rank with confidence. The spins lie 7.8 Å or more apart and hardly couple, so they would be paramagnetic at all but the lowest temperatures.", "The gap depends on the order: in r²SCAN+rVV10 and on the same k-points, another state, with opposed spins and no net moment, has a gap that is 0.06 eV wider."]}, "run_times": {"this_property": ["r²SCAN+rVV10 single point, 2 runs (18 atoms, 16 k-points, spin-polarised): 20 to 23 s each on 4 vCPUs (Intel Xeon).", "r²SCAN+rVV10 single point, 6 runs (spin-polarised): from 10 s (18 atoms, 15 k-points) to 66 s (36 atoms, 12 k-points) on 16 vCPUs (Intel Xeon), summing to 2.4 min.", "UppASD, classical Heisenberg Monte Carlo temperature scan with the model's ground state (1 spin and 6 couplings per cell, supercells of some thousands of spins): 41 s on 16 vCPUs (Intel Xeon).", "Together these used 52 vCPU-minutes."]}}